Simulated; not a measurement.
{"formula": "Sr2Fe2O5", "space_group": "Fmmm", "property": "magnetocrystalline anisotropy and orbital moments", "method": {"name": "r²SCAN with spin–orbit coupling, in the projected form, by second variation, without the spins' canting", "program": "dft", "known_error": "On insulators with first-row d³ or high-spin d⁵ ions in our tests, it missed the measured anisotropy by up to 0.35 meV per magnetic atom. On eight of those in the DFT code, second variation missed by up to 0.13 meV, which was half of that crystal's measured value, and gave the wrong sign for one with a tiny anisotropy. r²SCAN has no unique form for spins that can tilt. On 60 random magnets with small cells, in the DFT code but with older PAW data and coarser k-meshes, the spin–orbit part in its multicollinear form, which we trust less, differed from the projected form's by a median of 21%, and had the other sign for 6."}, "notes": ["The anisotropy is for 0 K, and includes the dipolar energy. We haven't tested the orbital moments against measurements.", "The remaining notes are on the crystal's structure and ground state.", "In our tests on oxides, the gap in r²SCAN with a U missed measured ones by 0.5 eV on average, and was about as often too wide as too narrow.", "r²SCAN+U can choose the wrong magnetic order, or give one to a crystal that really has none."], "caution": "Some of these results are doubtful; see the notes after them.", "values": {"anisotropy_constant_MJ_per_m3": 0.079, "anisotropy_energy_meV_per_magnetic_atom": 0.03, "easy_axis": "b", "hard_axis": "c", "direction_is_clear_of_the_known_error": false, "orbital_moments_μB": {"spins along b": {"Fe1": 0.018, "Fe2": 0.018}, "spins along a": {"Fe1": 0.018, "Fe2": 0.017}}}, "structure": {"cell": {"a": 7.83, "b": 8.007, "c": 15.724}, "sites": [["Sr", "16m", 0, 0.2345, 0.143], ["Fe", "8d", 0.25, 0, 0.25], ["Fe", "8g", 0.3198, 0, 0], ["O", "8f", 0.25, 0.25, 0.25], ["O", "8h", 0, 0.3341, 0], ["O", "8i", 0, 0, 0.2581], ["O", "16n", 0.2274, 0, 0.1095]], "relaxed_in": "r²SCAN+U (U = 2.5 eV on Fe)", "starting_structure": "a calculated one from the Materials Project"}, "ground_state": {"method": "r²SCAN+U", "program": "dft", "energy_above_hull_meV_per_atom": 27, "magnetic_order": "antiferromagnetic"}, "notes_on_the_results": {"notes": ["In the calculated order, spins are opposed in all of the Fe2–Fe2 pairs at 2.82 Å and in all of the Fe1–Fe1 pairs at 3.91 Å. An element's sites are numbered as they come in the structure. The real crystal's pattern can be another.", "Spin–orbit coupling is added to the collinear state by second variation. In r²SCAN the spin moments within atomic spheres are Fe1 ±3.75, Fe2 ±3.55, O4 ±0.13 μB. This calculation leaves out the U, so its moments and gap differ from the ground state's. Without spin–orbit coupling, and on a rough k-mesh, the gap is about 1.3 eV.", "The easiest direction comes out as b. Spins along a cost 0.0304 meV per magnetic atom more, and along c, the hardest, 0.1318. The barrier between the first two is K = 0.079 MJ/m³. K is less than semilocal functionals usually miss by in an insulator, so which direction is easier isn't settled.", "In meV per magnetic atom, the energy along a less that along b is made of +0.0162 from spin–orbit coupling in second variation and +0.0142 from the dipolar fields between the atoms (without a sample's shape). Half the change in each element's spin–orbit energy is Sr +0.0008, Fe +0.0056, O +0.0081. That splits what two elements cause together equally between them, and would add up to the first part if second order were exact.", "Orbital moments are means over a site's atoms, projected on orthogonalised (Löwdin) atomic orbitals, in second variation, and positive where parallel to the atom's spin.", "The dipolar part is summed over the spin density of the run without spin–orbit coupling. It leaves out each atom's field on itself, taking an atom to be all the points that lie nearest to it. With touching spheres as the atoms, it would be +0.0200 meV per magnetic atom, in place of +0.0142.", "In its projected form, r²SCAN sees the spin density only along the direction that is being tested, so a tilt of the spins away from that direction has no exchange field. Symmetry lets the spins cant when they lie along some of these directions. The projected form leaves out the energy of that canting, which can exceed the whole anisotropy, and reverse its sign. Second variation in the multicollinear form, which includes canting but can also give an ion a false anisotropy, above all one of spin ½, would make the whole energy along a less that along b +0.0342 meV per magnetic atom, in place of +0.0304.", "The finest k-mesh has 128 points, with a smearing of 0.05 eV. The directions are compared by their free energies at that smearing. The PAW data and the cutoff, of 594 eV, are the defaults of the DFT code.", "The remaining notes are on the crystal's structure and ground state.", "The crystal's relaxation began in space group C2/m with 18 atoms in the primitive cell, and ended within 0.03 Å of the higher symmetry of space group Fmmm.", "The crystal lies 27 meV per atom above another structure of this formula, one from the Materials Project in space group Pbcm."]}, "run_times": {"this_property": ["r²SCAN single point (36 atoms, 16 k-points, spin-polarised): 14 s on 8 vCPUs (Intel Xeon).", "NumPy and SciPy, dipolar sum over the spin density: 20 s on 8 vCPUs (Intel Xeon).", "r²SCAN single point with force-theorem magnetic anisotropy, continued from the converged state, 3 runs (36 atoms, 16 k-points, spin-polarised): from 62 s to 3.8 min (128-point k-mesh for the non-self-consistent bands) on 8 vCPUs (Intel Xeon), summing to 7.3 min.", "Together these used 63 vCPU-minutes."]}}